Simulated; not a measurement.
{"series": "adsorption of a growth species, as the face changes (reaction: GaCH₃(g) → GaCH₃*; crystal: InN; cover: none)", "what_changes": "the face", "about": "These values are gathered from the members' own records, and the series may have further members that aren't given here. A pair of members is compared in the methods that have both. The methods disagree on it if two put it in opposite orders, each by more than any stated margin, and it's otherwise too close to tell if one is within that margin. Signs are counted likewise. A percentage is null where the mean size is within the margin. Agreement between methods doesn't show that they're right.", "quantities": [{"quantity": "the adsorption energy, in eV", "methods_and_checks": ["Plane-wave PAW DFT on slabs in the DFT code, with no zero-point terms. A learned potential proposed the structures, r²SCAN+rVV10 converged them, and any other method is a single point on those. This sort of step hasn't been checked against measurements. Where 17 of our saddles' energies from the gas were set against experiments, mostly for small molecules on silicon and metals, r²SCAN+rVV10 was off by 0.38 eV on average (70% of their mean size), and too low in 16. On the same structures the error was 0.30 eV (55%) in rev-vdW-DF2, 0.28 eV (51%) in RPBE. RPBE has no dispersion term, so can put a state that dispersion binds, as it does a large adsorbed molecule, far too high. The methods' agreement is therefore also counted without it."], "members": [{"member": "(000-1)-2×2 with metal adatoms", "note": "Its own record lists a doubt. It opens a bond of the surface's as it binds.", "r²SCAN+rVV10": -4.14, "HSE06-D3(BJ)": -4.33, "rev-vdW-DF2": -3.67, "RPBE": -3.14}, {"member": "(0001)-2×2 with metal adatoms", "r²SCAN+rVV10": -2.61, "HSE06-D3(BJ)": -2.69, "rev-vdW-DF2": -2.18, "RPBE": -1.64}, {"member": "(10-10)", "r²SCAN+rVV10": -3.03, "HSE06-D3(BJ)": -3.02, "rev-vdW-DF2": -2.63, "RPBE": -2.15}, {"member": "(11-20)", "r²SCAN+rVV10": -2.76, "HSE06-D3(BJ)": -2.72, "rev-vdW-DF2": -2.31, "RPBE": -1.62}], "agreement": {"margin": 0.03, "all methods but RPBE": {"on_each_member's_sign": {"agree": 4, "disagree": 0}, "on_each_pair's_order": {"agree": 5, "disagree": 0, "too_close_to_tell": 1}}, "all methods": {"on_each_member's_sign": {"agree": 4, "disagree": 0}, "on_each_pair's_order": {"agree": 5, "disagree": 0, "too_close_to_tell": 1}}, "HSE06-D3(BJ) against r²SCAN+rVV10": {"on_each_member's_sign": {"agree": 4, "disagree": 0}, "on_each_pair's_order": {"agree": 5, "disagree": 0, "too_close_to_tell": 1}, "mean_difference": -0.055, "mean_absolute_difference_as_percent_of_the_mean_size": 2.6, "mean_absolute_difference_in_changes_between_members_as_percent_of_their_mean_size": 16.0}, "rev-vdW-DF2 against r²SCAN+rVV10": {"on_each_member's_sign": {"agree": 4, "disagree": 0}, "on_each_pair's_order": {"agree": 6, "disagree": 0}, "mean_difference": 0.437, "mean_absolute_difference_as_percent_of_the_mean_size": 14.0, "mean_absolute_difference_in_changes_between_members_as_percent_of_their_mean_size": 4.7}, "RPBE against r²SCAN+rVV10": {"on_each_member's_sign": {"agree": 4, "disagree": 0}, "on_each_pair's_order": {"agree": 5, "disagree": 0, "too_close_to_tell": 1}, "mean_difference": 0.997, "mean_absolute_difference_as_percent_of_the_mean_size": 31.8, "mean_absolute_difference_in_changes_between_members_as_percent_of_their_mean_size": 16.7}}}]}